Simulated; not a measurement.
{"formula": "PbO2", "space_group": "Pbcn", "property": "point defect", "of": {"defect": "In on Pb's site"}, "method": {"name": "HSE06 supercell at one k-point, with the atoms held where r²SCAN left them after a search in PBEsol, and corrected for its size", "program": "VASP 6.6.1, with our DFT code for the band gap and the permittivities, and pydefect 0.10.1 for the correction", "known_error": "Only two deep acceptors' levels were checked, which were 0.06 and 0.13 eV deeper than measured; those tests had no host whose gap r²SCAN closes."}, "notes": ["Charges from +3 to −1 were calculated, in a supercell of 48 atoms whose images lie 9.5 Å apart. There, at one mean-value k-point, away from Γ, VASP relaxed 15 defect structures with PBEsol, and then, with r²SCAN, the best at each charge that the defect held. A relaxation stops, often at its first step in the second functional, once it is predicted to gain under 4 meV more in the first or 8 meV in the second, and that gain is counted. One that runs out of steps may have up to 50 meV left. The size correction (after Kumagai and Oba) uses a static permittivity of 18 to 23 by axis, from our DFT code's perturbation theory with r²SCAN. That functional gives this crystal next to no gap, so the permittivity is a rough one, from a coarse k-mesh that avoids the points of high symmetry, and with the response to a field in HSE06.", "Only the nearest neighbours are listed, so longer bonds may be left out.", "The values leave out spin–orbit coupling."], "caution": "Some of these results are doubtful; see the notes after them.", "structure": {"cell": {"a": 5.044, "b": 5.949, "c": 5.479}, "sites": [["Pb", "4c", 0, 0.179, 0.25], ["O", "8d", 0.2325, 0.0958, 0.5722]], "relaxed_in": "r²SCAN", "starting_structure": "a measured one from the Crystallography Open Database"}, "values": {"host_band_gap_eV": 0.2, "stable_charges": null, "transition_levels": [{"charges": "+1/0", "above_valence_band_eV": null, "below_conduction_band_eV": null}]}, "ground_state": {"method": "r²SCAN", "program": "our DFT code", "energy_above_hull_meV_per_atom": 0, "magnetic_order": "none"}, "notes_on_the_results": {"notes": ["VASP then ran HSE06 on two of the defect's structures and on the perfect cell, with the atoms held. Those are the states that were stable in r²SCAN or might become so, and the hybrid hasn't tested any other charge. The valence-band top is the perfect cell's highest level, moved by r²SCAN's step from its k-point to the true top, and the gap of 0.2 eV is HSE06's by our DFT code.", "As the Fermi level rises through the gap, the defect's charge seems to go from +1 to 0. (+1/0) isn't settled: at a charge of +1, a further electron may well be held like the one before it, but this method can't show by how much. It isn't known whether the defect can turn negative.", "Counting from the valence-band top, the study from r²SCAN's energies, in the same gap, has (+1/0) not settled. Not all of that study's levels are settled.", "At a charge of +2, with one unpaired electron and 78% of the atoms' spin on two O, it has 5 O at 2.02 to 2.31 Å, where Pb had 6 O at 2.14 to 2.24 Å (of which 1 O is now 2.67 Å away), and lies 0.4 Å off the site, and one O atom has moved 1.6 Å off its site, and two O have formed a bond of 1.36 Å.", "At a charge of +2, HSE06 leaves a force of 2.1 eV/Å, net of any in the perfect cell, on an atom, so that state might gain up to some tenths of an eV by relaxing.", "These further numbers aren't settled. By HSE06's own states, at +2 and +1, (+2/+1) lies 0.69 eV inside the conduction band.", "In r²SCAN the crystal's bands meet or nearly do, so its step to the valence-band top is rough.", "Another form of this crystal is 2 meV per atom lower, so this one may be unstable to a distortion that this supercell can't hold.", "The remaining notes are on the crystal's structure and ground state.", "The ground state's bands, in r²SCAN, touch or overlap only slightly, and that functional can close a real gap."]}, "run_times": {"this_property": ["Our DFT code, r²SCAN single point (12 atoms, 54 k-points): 4 s on 4 vCPUs (AMD EPYC 9R45).", "Our DFT code, HSE06 single point with band energies, 3 runs (12 atoms, 108 k-points, bands at 4 k-points): 75 to 94 s each on 16 vCPUs (AMD EPYC), summing to 4.3 min.", "Our DFT code, r²SCAN single point with band energies (12 atoms, 108 k-points, bands at 4 k-points): 5 s on 4 vCPUs (AMD EPYC 9R45).", "Our DFT code, r²SCAN DFPT permittivity and Born charges with their ground state, stopped by an error (12 atoms, 54 k-points): 2.1 min on 16 vCPUs (AMD EPYC).", "Our DFT code, HSE06 DFPT permittivity and Born charges with their ground state (12 atoms, 54 k-points): 6.7 min on 16 vCPUs (Intel Xeon 6975P-C).", "Our DFT code, r²SCAN DFPT Γ-point phonons with their ground state (12 atoms, 54 k-points): 12 min on 16 vCPUs (Intel Xeon).", "pydefect, finite-size charge corrections, 17 runs: 2 to 3 s each on 4 vCPUs, summing to 38 s.", "Its runs, timed or not, include those on the perfect crystal, and the semilocal search for the defect's structures."]}}